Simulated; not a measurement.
{"formula": "Pt5Ge2", "space_group": "P4/mmm", "property": "electric field gradients and quadrupole couplings", "method": {"name": "r²SCAN", "program": "dft", "known_error": "These runs use's own PAW data, which differ from the ground state's."}, "notes": ["The gradients are for atoms at rest. Vzz is the tensor's principal value of largest size. A coupling is the size of eQVzz/h, for the isotope's tabulated quadrupole moment Q (Stone, IAEA, INDC(NDS)-0833, 2021). A site's number counts its element's sites in the structure's order.", "Spin–orbit coupling is left out, which can move the gradients at and beside Pt. In our tests it moved some heavy elements' by next to nothing, and Bi's in Bi₂Se₃ by over half."], "caution": "Some of these results are doubtful; see the notes after them.", "values": {"sites": {"Pt1": {"Vzz_1e21_V_per_m2": -17.8, "asymmetry": 0.0, "Vzz_axis": "along c"}, "Pt2": {"Vzz_1e21_V_per_m2": -12.8, "asymmetry": 0.55, "Vzz_axis": "at right angles to c"}, "Ge1": {"Vzz_1e21_V_per_m2": 0.98, "asymmetry": 0.0, "isotope": "73Ge", "quadrupole_coupling_size_MHz": 4.64, "highest_NQR_line_MHz": 0.774}, "Ge2": {"Vzz_1e21_V_per_m2": 0.56, "asymmetry": 0.0, "isotope": "73Ge", "quadrupole_coupling_size_MHz": 2.65, "highest_NQR_line_MHz": 0.441}}}, "structure": {"cell": {"a": 3.941, "c": 7.107}, "sites": [["Pt", "1a", 0, 0, 0], ["Pt", "4i", 0, 0.5, 0.2794], ["Ge", "1b", 0, 0, 0.5], ["Ge", "1c", 0.5, 0.5, 0]], "relaxed_in": "r²SCAN", "starting_structure": "a calculated one from the Alexandria database"}, "ground_state": {"method": "r²SCAN", "program": "dft", "energy_above_hull_meV_per_atom": 59, "magnetic_order": "none"}, "notes_on_the_results": {"notes": ["By Löwdin's projections in the DFT code, Pt1's d orbitals hold 9.06 electrons, and dxy + dx²−y² − (dxz + dyz)/2 − dz² is 0.00, with z along the axis of Vzz; Pt2's d orbitals hold 9.03 electrons, and dxy + dx²−y² − (dxz + dyz)/2 − dz² is +0.09, with z along the axis of Vzz. These counts move charge from anions to cations, so they compare only between sites with like neighbours, and to about 0.03 electron. A positive imbalance makes Vzz more positive, but uneven p orbitals, which aren't counted, often outweigh it.", "The gradient at Pt1 and Pt2 is what is left of large parts that cancel.", "At Ge1 and Ge2, a coarser mesh of k-points may change the gradient by up to a quarter, or by 0.04 × 10²¹ V/m² where it is small.", "We haven't compared a gradient at Pt1 and Pt2 with measurement, so the known error doesn't cover it.", "The remaining notes are on the crystal's structure and ground state.", "Another structure of this formula, one from OQMD in space group C2/c, lies 55 meV per atom below the crystal."]}, "run_times": {"this_property": ["r²SCAN single point with electric field gradients (7 atoms, 3,584 k-points): 46 s on 4 vCPUs (Intel Xeon).", "r²SCAN single point with electric field gradients on a coarser k-mesh as a check (7 atoms, 1,690 k-points): 67 s on 4 vCPUs (Intel Xeon).", "r²SCAN single point (7 atoms, 810 k-points): 18 s on 4 vCPUs (AMD EPYC).", "Together these used 8.7 vCPU-minutes."]}}